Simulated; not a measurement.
{"formula": "Ca2Zn4AlSi3", "space_group": "P-4m2", "property": "relaxed structure and formation energy", "method": {"name": "r²SCAN", "program": "dft", "known_error": "On alloys and other crystals with few anions or none in our tests, it missed measured formation enthalpies by 0.05 eV per atom and volumes by 1.5% on average. Its competing phases and elements may have used any of our builds. Put on one zero, their energies agreed within 0.13 meV per atom in nine of ten, but about one magnetic run in fifty ended in another state."}, "notes": ["A learned potential took the relaxation's first steps, and DFT finished it. No distortion of lower symmetry was looked for, except any that an order of spins or orbitals brings, so the crystal may be unstable against one.", "The hull is built from a list of measured and predicted phases of these elements, in the same method. Most of those were relaxed by a learned potential and then loosely by DFT, which in a few left the potential's cell as it was.", "The states at the Fermi level are averaged over about 0.1 eV.", "A label such as Zn1 counts that element's sites, in the structure's order.", "The formation energy is relative to fcc Ca, hcp Zn, fcc Al and diamond Si.", "Our list of phases has no other structure of this formula, so none was compared."], "structure": {"cell": {"a": 4.106, "c": 10.67}, "sites": [["Ca", "2g", 0, 0.5, 0.2426], ["Zn", "1a", 0, 0, 0], ["Zn", "1b", 0.5, 0.5, 0], ["Zn", "2g", 0, 0.5, 0.6414], ["Al", "1c", 0.5, 0.5, 0.5], ["Si", "1d", 0, 0, 0.5], ["Si", "2g", 0, 0.5, 0.8647]], "relaxed_in": "r²SCAN", "before_relaxation": {"source": "a calculated one from the Alexandria database", "space_group": "P-4m2", "cell": {"a": 4.142, "c": 10.742}, "sites": [["Ca", "2g", 0, 0.5, 0.2435], ["Zn", "1a", 0, 0, 0], ["Zn", "1b", 0.5, 0.5, 0], ["Zn", "2g", 0, 0.5, 0.6409], ["Al", "1c", 0.5, 0.5, 0.5], ["Si", "1d", 0, 0, 0.5], ["Si", "2g", 0, 0.5, 0.8645]]}}, "values": {"formation_energy_eV_per_atom": -0.341, "energy_above_hull_meV_per_atom": 21, "cohesive_energy_eV_per_atom": 3.11, "band_gap_eV": 0.0, "states_at_fermi_level_per_eV_per_atom": 0.19, "unenhanced_sommerfeld_coefficient_mJ_per_K2_per_mol_of_atoms": 0.46, "density_g_per_cm3": 4.18, "volume_Å3_per_atom": 17.98, "magnetic_order": "none", "dimensions_of_bonding": 3, "is_polar": false, "nearest_neighbours_Å": {"Zn–Si": 2.38, "Zn–Al": 2.55, "Ca–Si": 3.12}, "neighbours": {"Ca": "6 Si (4 at 3.12 and 2 at 3.43 Å), 8 Zn (4 at 3.16 and 4 at 3.30 Å) and 2 Al at 3.43 Å [1 more Si at 4.03 Å]", "Zn1 and Zn2": "4 Si at 2.51 Å, 4 Zn at 2.90 Å and 4 Ca at 3.30 Å", "Zn3": "3 Si (1 at 2.38 and 2 at 2.55 Å), 2 Al at 2.55 Å and 4 Ca at 3.16 Å", "Al": "4 Zn at 2.55 Å, 4 Si at 2.90 Å and 4 Ca at 3.43 Å [distorted cuboctahedron]", "Si1": "4 Zn at 2.55 Å, 4 Al at 2.90 Å and 4 Ca at 3.43 Å [distorted cuboctahedron]", "Si2": "5 Zn (1 at 2.38 and 4 at 2.51 Å) and 4 Ca at 3.12 Å"}, "lowest_mixture_of_other_formulas": [{"formula": "Ca2Zn5Si3", "space_group": "P4mm", "share_of_atoms": 0.667, "formation_energy_eV_per_atom": -0.361, "structure_is_by_analogy": true}, {"formula": "CaAl2Si2", "space_group": "P-3m1", "share_of_atoms": 0.167, "formation_energy_eV_per_atom": -0.356, "structure_is_from": "the Materials Project"}, {"formula": "CaZn2AlSi", "space_group": "Imm2", "share_of_atoms": 0.167, "formation_energy_eV_per_atom": -0.373, "structure_is_from": "Alexandria"}], "energy_above_that_mixture_meV_per_atom": 21}, "notes_on_the_results": {"notes": ["No lower state came from starting with parallel spins."]}, "run_times": {"relaxation_and_ground_state": ["The learned potential PET-MAD, first guess at the structure, which DFT may not use (10 atoms): 12 s on 4 vCPUs (AMD EPYC).", "r²SCAN single point, 5 runs (10 atoms): from 10 s (196 k-points, light settings) to 19 s (486 k-points) on 4 vCPUs (AMD EPYC), summing to 75 s.", "r²SCAN relaxation (10 atoms, 256 k-points, 5 steps): 8 s on 16 vCPUs (Intel Xeon).", "r²SCAN single point with band energies (10 atoms, 256 k-points, bands at 126 k-points): 7 s on 16 vCPUs (AMD EPYC).", "Together these used 9.8 vCPU-minutes."]}}